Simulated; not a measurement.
{"formula": "Zr2InC", "space_group": "P6_3/mmc", "property": "the thermal expansion, the Grüneisen parameter, and the volume and bulk modulus when warm", "method": {"name": "quasi-harmonic phonons, starting from the crystal as relaxed in r²SCAN", "program": "The DFT code; the learned potential PET-OMAD; the learned potential PET-MAD; the learned potential PET-OMat", "settings": {"functional": "r2SCAN", "axes": false}, "run_in": "r²SCAN", "by_quantity": ["bulk modulus: r²SCAN, Reuss's bound at 300 K", "Grüneisen parameter: r²SCAN, quasi-harmonic to first order, at 300 K", "heat capacity: r²SCAN, quasi-harmonic to first order, at constant pressure, with the electrons' part, if any, at 300 K", "linear thermal expansion: r²SCAN, quasi-harmonic to first order, at 300 K; a mean over directions", "mean linear thermal expansion: r²SCAN, quasi-harmonic to first order; a mean over directions"], "in_general": "Phonons at a few wavevectors are calculated with the crystal pulled and pushed, after relaxing it in the chosen functional. Grüneisen's relation gives the expansion, at the volume of 0 K. Further anharmonicity and magnetic disorder are left out. For 50 simple crystals at 300 K, PBEsol and r²SCAN were typically 5–10% off measurement, and one time in ten a quarter off (Adachi, 2009; Corruccini and Gniewek, 1961; others). The DFT code gives the forces and stresses. Our own scripts take the compliance and the phonons by finite differences, and sum over the modes. Learned potentials, on structures that they relaxed, usually guide the choice of wavevectors and swelling.", "caveats": ["Learned potentials only chose its wavevectors and screened its stability.", "This first-order formula was chosen here over the full quasi-harmonic one because it matched measured expansions better, and this crystal may have been among those compared."]}, "structure": {"cell": {"a": 3.363, "c": 15.029}, "sites": [["Zr", "4f", "1/3", "2/3", 0.5824], ["In", "2c", "1/3", "2/3", 0.25], ["C", "2a", 0, 0, 0]], "relaxed_in": "r²SCAN", "starting_structure": "a calculated one from the Materials Project"}, "values": {"mean_linear_thermal_expansion_at_300_K_by_r²SCAN_in_10⁻⁶/K": 6.9, "mean_linear_thermal_expansion_from_300_to_1000_K_by_r²SCAN_in_10⁻⁶/K": 7.5, "mean_Grüneisen_parameter_at_300_K_by_r²SCAN": 1.32, "thermal_pressure_coefficient_at_300_K_by_r²SCAN_in_MPa/K": 2.57, "Reuss_bulk_modulus_at_300_K_by_r²SCAN_in_GPa": "122.1 (and 126.0 at 0 K without vibrations)", "heat_capacity_at_constant_pressure_at_300_K_by_r²SCAN_in_J/(K·mol_of_atoms)": 21.7, "volume_at_300_K_with_vibrations_by_r²SCAN_in_Å³_per_atom": "18.55 (and 18.41 without them)", "mean_linear_thermal_expansion_at_300_K_in_the_full_quasi-harmonic_approximation_by_r²SCAN_in_10⁻⁶/K": 7.1, "share_of_the_positive_part_of_the_expansion_at_300_K_that_modes_with_a_negative_Grüneisen_parameter_cancel_by_r²SCAN_in_%": 0}, "notes_on_the_results": {"notes": ["Thermal expansion, quasi-harmonic to first order, in the DFT code with r²SCAN. The phonons are frozen waves at 2 special wavevectors, in supercells of up to 32 atoms, with the crystal pulled and pushed by up to 0.8%. The wavevectors were chosen by the learned potentials PET-OMAD and PET-MAD, which give 8.3 and 7.2 × 10⁻⁶/K for the mean coefficient, on structures that the potentials relaxed and DFT didn't. In our tests such a set typically missed a denser one's mean coefficient by 1%, and one time in ten by 4%.", "At 300 K the mean linear coefficient is 6.9 × 10⁻⁶/K. The mean coefficient is 4.3 at 100 K, 6.1 at 200 K, 7.3 at 400 K, 7.5 at 500 K, 7.7 at 700 K, 7.8 at 1000 K and 7.8 at 1300 K, and averages 7.5 from 300 to 1000 K. The modes and the stiffness are kept as at 0 K, so a real crystal's coefficient usually rises further when hot.", "At 300 K the coefficient is the mean Grüneisen parameter, 1.32, times the heat capacity, 1.94 J/(K cm³), over three times the bulk modulus, 124.1 GPa by Reuss's bound, all at the volume that zero-point motion gives at 0 K. The first two multiply to the thermal pressure coefficient, by which the pressure rises at fixed volume: 2.57 MPa/K. The full quasi-harmonic approximation, which lets the crystal soften as it swells and here, as a simplification, takes each frequency as a straight line in the strain, gives 7.1 × 10⁻⁶/K, which is no surer.", "The lowest third of the modes, at 104 cm⁻¹ on average and with 71% of their kinetic energy on In, have a Grüneisen parameter of 1.57, and add 3.1 × 10⁻⁶/K to the mean coefficient. For the middle third (195 cm⁻¹, 95% on Zr) those are 1.28 and 2.4, and for the highest (471 cm⁻¹, 73% on C) 1.06 and 1.4. In our test, a finer set of wavevectors typically moved such a parameter by under 0.1, but by up to 0.4, and a frequency by up to 6%. No mode at these wavevectors has a negative Grüneisen parameter.", "Zero-point motion changes the static crystal's volume by +0.39%, and warming to 300 K by a further +0.42%, which makes 18.55 Å³ per atom. That takes the bulk modulus from the static crystal's 126.0 GPa to 122.1. The heat capacity at 300 K is 21.5 J/(K·mol of atoms) at constant volume, and 21.7 at constant pressure. Of each, 0.2 is the electrons'.", "The calculated modes' frequencies follow, in cm⁻¹ at the volume of 0 K, with each one's Grüneisen parameter under an even pressure in brackets. At q = (1/4, 0, 1/2), which stands for 50.0% of the zone: 2 × 66 (1.92), 2 × 81 (1.14), 2 × 110 (1.70), 2 × 127 (1.29), 2 × 145 (1.63), 2 × 173 (1.63), 2 × 187 (1.03), 2 × 216 (1.18), 2 × 252 (1.03), 2 × 511 (1.03), 2 × 554 (1.12), 2 × 567 (1.04). At q = (1/4, 1/4, 1/2), which stands for 50.0% of the zone: 2 × 80 (1.42), 2 × 95 (1.71), 2 × 126 (1.78), 2 × 170 (1.20), 2 × 177 (1.46), 2 × 190 (1.65), 2 × 220 (0.91), 2 × 227 (1.15), 2 × 242 (1.09), 2 × 495 (1.05), 2 × 572 (1.09), 2 × 573 (1.07). Here q is in the reciprocal axes of the conventional cell.", "In DFT the crystal is stable at the wavevectors that were calculated, near the volume that zero-point motion gives it, and hasn't been tested elsewhere. The electrons are smeared by 0.25 eV, which can hide an instability that comes from states near the Fermi level. The crystal is stable throughout the zone in the learned potentials PET-OMAD, PET-MAD and PET-OMat, on structures that the potentials relaxed and DFT didn't. Left out are defects, melting and other changes of phase, and any anharmonicity beyond the modes' shift with strain."], "on_the_method": {"caveats": ["The wavevectors were chosen by the learned potentials PET-OMAD and PET-MAD, which give 8.3 and 7.2 × 10⁻⁶/K for the mean coefficient, on structures that the potentials relaxed and DFT didn't. In our tests such a set typically missed a denser one's mean coefficient by 1%, and one time in ten by 4%.", "For the middle third (195 cm⁻¹, 95% on Zr) those are 1.28 and 2.4, and for the highest (471 cm⁻¹, 73% on C) 1.06 and 1.4. In our test, a finer set of wavevectors typically moved such a parameter by under 0.1, but by up to 0.4, and a frequency by up to 6%."]}}, "run_times": {"this_calculation": ["The learned potential PET-OMAD, relaxation, and quasi-harmonic phonons in supercells (8-atom unit cell): 73 s on 4 vCPUs (AMD EPYC).", "The learned potential PET-MAD, relaxation, and quasi-harmonic phonons in supercells (8-atom unit cell): 87 s on 4 vCPUs (AMD EPYC).", "The learned potential PET-OMat, relaxation, and quasi-harmonic phonons in supercells (8-atom unit cell): 75 s on 4 vCPUs (AMD EPYC).", "r²SCAN single point, 10 runs (8 atoms, 900 k-points): 18 to 42 s each on 4 vCPUs, summing to 4.8 min.", "r²SCAN single point, 14 runs (32 atoms): from 27 s (50 k-points) to 73 s (54 k-points) on 16 vCPUs (AMD EPYC), summing to 10 min.", "Together these used 3.3 vCPU-hours."]}}